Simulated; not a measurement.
{"formula": "CeAuGe", "space_group": "P6_3mc", "property": "Mössbauer parameters", "of": {"nucleus": "197Au"}, "method": {"name": "r²SCAN", "program": "dft", "known_error": "Those of linear gold(I) were 11 to 38% too small, and those of square-planar gold(III) up to 1.9 mm/s off, most of all where the measured one is near zero. These runs use the DFT code's usual PAW data, as the ground state did."}, "notes": ["The hyperfine field rests on the calculated magnetic order, leaves out its orbital and dipolar parts, which can be as large, and isn't given as a value. It has hardly been tested at this nucleus, and may be several times off.", "Spin–orbit coupling is left out, which can move the gradients at and beside Ce and Au. In our tests it moved some heavy elements' by next to nothing, and Bi's in Bi₂Se₃ by over half.", "The gradients are those of the magnetic state, whose order, uneven filling of the orbitals or slight distortion can give a site a gradient or an asymmetry that the structure's symmetry forbids.", "The line was fitted to shifts from −1.47 to +2.45 mm/s, so one outside that range may be further off.", "The remaining notes are on the crystal's structure and ground state.", "r²SCAN leaves the 4f electron of trivalent Ce at the Fermi level, which can make an insulator a metal. A partly filled 4f shell has several states in r²SCAN, and a calculation can end in one that is up to 0.1 eV per atom above the lowest.", "r²SCAN can give a metal moments that are too large, or that the real one lacks, and can choose the wrong order."], "caution": "The crystal's structure or ground state is in some doubt; see the notes after the results.", "values": {"sites": {"Au": {"isomer_shift_mm_per_s": null, "quadrupole_splitting_mm_per_s": 4.25, "Vzz_1e21_V_per_m2": 40.1, "asymmetry": 0.0, "Vzz_axis": "along c", "contact_hyperfine_field_T": null}}}, "structure": {"cell": {"a": 4.47, "c": 8.046}, "sites": [["Ce", "2a", 0, 0, 0], ["Au", "2b", "1/3", "2/3", 0.2355], ["Ge", "2b", "1/3", "2/3", 0.7744]], "relaxed_in": "r²SCAN", "starting_structure": "a measured one from the Crystallography Open Database"}, "ground_state": {"method": "r²SCAN", "program": "dft", "energy_above_hull_meV_per_atom": 0, "magnetic_order": "antiferromagnetic", "kind_of_order_is_decided_in_this_method": false}, "notes_on_the_results": {"notes": ["The parameters are for atoms at rest. Velocities are for the γ ray of 77.3 keV. The splitting has the sign of eQVzz, for the ground level's tabulated quadrupole moment Q of +547 mb (Stone, IAEA, INDC(NDS)-0833, 2021).", "At Au the isomer shift comes out as +4.08 mm/s.", "At Au the calculation gives a contact hyperfine field of size 3.6 T.", "By Löwdin's projections in the DFT code, Au's d orbitals hold 9.55 electrons, and dxy + dx²−y² − (dxz + dyz)/2 − dz² is −0.07, with z along the axis of Vzz. These counts move charge from anions to cations, so they compare only between sites with like neighbours, and to about 0.03 electron. A positive imbalance makes Vzz more positive, but uneven p orbitals, which aren't counted, often outweigh it.", "The isomer shift is against a source in Pt, from the density at the nucleus by a straight line that is fitted to the measured shifts of 12 sites. It misses those by nearly a fifth of their range, so the shift isn't given as a value.", "The remaining notes are on the crystal's structure and ground state.", "The magnetic order is undecided, since the states that were compared may fill their orbitals differently."]}, "run_times": {"this_property": ["r²SCAN single point with electric field gradients (12 atoms, 686 k-points, spin-polarised): 95 s on 16 vCPUs (Intel Xeon).", "r²SCAN single point with electric field gradients on a coarser k-mesh as a check (12 atoms, 320 k-points, spin-polarised): 3.5 min on 4 vCPUs (Intel Xeon).", "r²SCAN single point (12 atoms, 432 k-points, spin-polarised): 2.7 min on 16 vCPUs (AMD EPYC).", "Together these used 83 vCPU-minutes."]}}